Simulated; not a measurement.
{"formula": "Rb2W2O7", "space_group": "P2_1/c", "property": "band gap under pressure", "method": {"name": "r²SCAN, from cells of slightly less and more volume with the shape and atoms relaxed, at 0 K", "program": "dft", "known_error": "In our tests of r²SCAN on nine mostly stiff crystals without moments, the gap's dE/d ln V was on average 1.0 eV from the measured one and its dE/dP 7 meV per GPa, though a soft crystal's error per GPa can be many times that."}, "notes": ["The slopes leave out spin–orbit coupling, which can change them.", "The remaining notes are on the crystal's structure and ground state.", "The gap in r²SCAN is typically 20 to 30% too narrow, by our tests."], "caution": "The crystal's structure or ground state is in some doubt; see the notes after the results.", "structure": {"cell": {"a": 3.955, "b": 14.24, "c": 6.049, "beta": 90.43}, "sites": [["Rb", "4e", 0.4874, 0.172, 0.1717], ["W", "4e", 0.0575, 0.5622, 0.7837], ["O", "2a", 0, 0, 0], ["O", "4e", 0.006, 0.5779, 0.0871], ["O", "4e", 0.0054, 0.6794, 0.6948], ["O", "4e", 0.491, 0.0532, 0.7236]], "relaxed_in": "r²SCAN", "starting_structure": "a calculated one from the Materials Project"}, "values": {"gap_slope_with_pressure_meV_per_GPa": -31.6, "gap_slope_with_log_volume_eV": 1.51, "least_direct_gap_slope_with_log_volume_eV": 1.17, "hydrostatic_bulk_modulus_GPa": 47.9}, "ground_state": {"method": "r²SCAN", "program": "dft", "energy_above_hull_meV_per_atom": 0, "band_gap_eV": 2.97, "band_gap_with_spin_orbit_eV": 2.94, "magnetic_order": "none"}, "notes_on_the_results": {"notes": ["With 2% less and more volume (steps of 0.02 in ln V), and the shape and atoms relaxed, the pressure changes by +1.04 and −0.88 GPa, which is a bulk modulus of 47.9 GPa. Each 1% of volume changes a by 0.18%, b by 0.74% and c by 0.08%, and the angles too.", "The r²SCAN gap changes by −30 meV when squeezed and by +30 meV when stretched, so dE/d ln V is 1.51 eV and dE/dP is −31.6 meV per GPa.", "The least direct gap changes by −24 meV when squeezed and by +23 meV when stretched, so its dE/d ln V is 1.17 eV and its dE/dP is −24.3 meV per GPa.", "The remaining notes are on the crystal's structure and ground state.", "Learned potentials relaxed some other structures of this formula and put them higher, and DFT didn't calculate them, so one may still be lower."]}, "run_times": {"this_property": ["r²SCAN relaxation in a fixed cell, 9 runs (22 atoms, 112 k-points): from 20 s (5 steps) to 36 s (7 steps) on 16 vCPUs (AMD EPYC), summing to 4.2 min.", "r²SCAN single point with band energies, 3 runs (22 atoms): from 8 s (30 k-points, bands at 29 k-points) to 10 s (24 k-points, bands at 29 k-points) on 16 vCPUs (AMD EPYC), summing to 27 s.", "Together these used 74 vCPU-minutes."]}}